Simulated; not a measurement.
{"formula": "Sc2MgRh4Ga", "space_group": "P4/mmm", "property": "orbital make-up of the electronic states", "method": {"name": "r²SCAN, with Löwdin's projections of the states", "program": "our DFT code", "known_error": "In our tests on 61 crystals, our DFT code and VASP agreed within 0.05 eV on a centre and 1 point on a share nine times in ten, but another choice of orbitals often changes a share by 10 to 60% of itself, and typically moves a centre by 0.1 eV, or by 0.3 for an early metal's d and 0.7 for a metal's p."}, "notes": ["Our DFT code projects the states on free atoms' orbitals, made orthogonal by Löwdin's method, and our own script averages over energy, so counts and shares are approximate.", "A shell's centre is the mean energy of the middle 80% of its filled states, over all its element's atoms, and its marks are the means around their 10% and 90% points. Its count includes its share of the bonds, so a formally empty shell has one too.", "Energies are from the Fermi level, and states are counted down to −12 eV, or −17 for Sc 3d, Ga 4s and Ga 4p. A shell may have gaps between its marks, so its centre is a mean and needn't be a level. Weight in a distant band can pull a mark far out, and the centre too.", "Densities of states are of both spins, and are converged to about 5%, except beside narrow peaks and in dips. Those at the Fermi level are averaged over about 0.1 eV, so beside a steep edge they take in its tail.", "The rest of the states lies in shells that aren't named, such as most elements' outer s, or in no orbital, as between the atoms. Most metals' empty p shells aren't projected on, so their neighbours' counts and shares take in part of that weight.", "The d shell of Sc is wide enough to take in part of the neighbours' states, so its weight in the filled states and at the Fermi level can be too high."], "structure": {"cell": {"a": 4.411, "c": 6.244}, "sites": [["Sc", "1a", 0, 0, 0], ["Sc", "1d", 0.5, 0.5, 0.5], ["Mg", "1b", 0, 0, 0.5], ["Rh", "4i", 0, 0.5, 0.244], ["Ga", "1c", 0.5, 0.5, 0]], "relaxed_in": "r²SCAN", "starting_structure": "a calculated one from the Open Quantum Materials Database"}, "values": {"filled_shells": {"Sc 3d": {"electrons_per_atom": 1.8, "centre_eV": -2.53, "lower_mark_eV": -4.5, "upper_mark_eV": -0.6}, "Rh 4d": {"electrons_per_atom": 8.5, "centre_eV": -2.39, "lower_mark_eV": -3.9, "upper_mark_eV": -1.1}, "Ga 4s": {"electrons_per_atom": 1.2, "centre_eV": -6.93, "lower_mark_eV": -8.1, "upper_mark_eV": -1.6}, "Ga 4p": {"electrons_per_atom": 2.3, "centre_eV": -3.36, "lower_mark_eV": -4.9, "upper_mark_eV": -0.8}}, "states_at_the_fermi_level_per_eV_per_atom": 0.3, "mean_states_per_eV_per_atom_in_ranges_from_the_fermi_level": {"−1.5 to 0 eV": 0.78, "−0.3 to 0 eV": 0.37, "0 to 0.3 eV": 0.23, "0 to 1.5 eV": 0.37}, "shares_at_the_fermi_level_percent": {"Rh 4d": 37, "Sc 3d": 25, "Ga 4p": 12, "Ga 4s": 1, "the rest": 25}, "states_at_the_fermi_level_per_eV_per_atom_of_its_element": {"Sc 3d": 0.3, "Rh 4d": 0.22, "Ga 4s": 0.031, "Ga 4p": 0.29}}, "ground_state": {"method": "r²SCAN", "program": "our DFT code", "energy_above_hull_meV_per_atom": 0, "magnetic_order": "none"}, "notes_on_the_results": {"notes": ["Within 1.5 eV of the Fermi level the density of states, per eV and atom and averaged over about 0.1 eV, is highest (1.84) at the lower end of that range. Within 1.5 eV of the Fermi level it is lowest (0.14) at +0.60 eV."]}, "run_times": {"this_property": ["Our DFT code, r²SCAN single point with density of states (8 atoms, 384 k-points, 2,475-point k-mesh for the density of states): 14 s on 16 vCPUs (AMD EPYC)."]}}